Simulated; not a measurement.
{"formula": "ZnWO4", "space_group": "P2/c", "property": "relaxed structure and ground state", "method": {"name": "r²SCAN", "program": "dft", "spin_orbit_shift_from": {"band gap": "r²SCAN+SOC", "formation energy": "r²SCAN+SOC"}, "in_general": "The crystal is relaxed with density functional theory in a plane-wave PAW code, using r²SCAN, a meta-GGA functional, with spin. DFT starts from a learned potential's guess (PET-MAD or PET-OMat) where that lies near the starting structure, and from the starting structure too where the guess goes far. A few collinear magnetic orders are tried wherever a moment survives, and the relaxation keeps the starting symmetry unless such an order lowers it. All this is at 0 K, for perfectly ordered crystals, without zero-point energy, spin–orbit coupling, a Hubbard U or long-range dispersion forces."}, "values": {"volume_Å3_per_atom": 10.96, "density_g_per_cm3": 7.91, "formation_energy_eV_per_atom": -2.141, "cohesive_energy_eV_per_atom": 5.61, "band_gap_eV": 3.29, "least_direct_gap_eV": 3.34, "formation_energy_with_spin_orbit_eV_per_atom": -2.132, "band_gap_with_spin_orbit_eV": 3.28, "magnetic_order": "none"}, "structure": {"cell": {"a": 4.675, "b": 5.725, "c": 4.912, "beta": 90.57}, "sites": [["Zn", "2e", 0, 0.1797, 0.25], ["W", "2f", 0.5, 0.683, 0.25], ["O", "4g", 0.2438, 0.124, 0.5969], ["O", "4g", 0.2832, 0.394, 0.0635]], "relaxed_in": "r²SCAN", "starting_structure": "a measured one from the Crystallography Open Database", "before_relaxation": {"space_group": "P2/c", "cell": {"a": 4.699, "b": 5.729, "c": 4.937, "beta": 90.61}, "sites": [["Zn", "2e", 0, 0.184, 0.25], ["W", "2f", 0.5, 0.6826, 0.25], ["O", "4g", 0.2435, 0.1223, 0.6004], ["O", "4g", 0.2831, 0.3949, 0.0637]]}}, "measured": ["Measured at 293 K: a = 4.699 Å, b = 5.729 Å, c = 4.937 Å and β = 90.61° (Acta Chemica Scandinavica, 1999; COD 1520641). The relaxed volume is 1.1% smaller. In the measured cell, the relaxed fractional coordinates put every atom within 0.03 Å of its measured place."], "notes_on_the_results": {"notes": ["Relaxed ZnWO₄: space group P2/c, 12 atoms in the primitive cell, 10.96 Å³ per atom, 7.91 g/cm³", "Neighbours: Zn has 6 O (2 at 2.03, 2 at 2.07 and 2 at 2.21 Å) [ZnO₆ octahedron, angles 77 to 106°]. W has 6 O (2 at 1.79, 2 at 1.90 and 2 at 2.14 Å) [WO₆ octahedron, uneven bonds, angles 74 to 104°]. O1 has 1 W at 1.79 Å and 2 Zn at 2.07 and 2.21 Å. O2 has 2 W at 1.90 and 2.14 Å and 1 Zn at 2.03 Å. The shortest Zn–Zn distance is 3.20 Å, W–W 3.23 Å and Zn–W 3.46 Å.", "Formation energy: −2.141 eV per atom, from hcp Zn (space group P6_3/mmc), bcc W (space group Im-3m) and O₂ molecules.", "Cohesive energy: 5.61 eV per atom, from free atoms. The elements' own are Zn 1.47, W 7.97, O 2.84. The calculated values leave out spin–orbit coupling, which lowers the cohesive energy of this crystal by 0.07 eV per atom, to 5.54. That estimate combines the change in its formation energy with those in the elements' own cohesive energies.", "Magnetism: no moments survive from a start with parallel spins.", "Band gap (r²SCAN): 3.29 eV, indirect, from a point near k = (0.01, 0.17, 0.28) to the zone-boundary point k = (0, 0.5, 0). The least direct gap is 3.34 eV, at the zone-boundary point k = (0, 0.5, 0). Here k is in the reciprocal axes of the conventional cell.", "Band gap in r²SCAN, with spin–orbit coupling: 3.28 eV, against 3.29 eV without it. With it the least direct gap is 3.33 eV.", "In r²SCAN the coupling raises the formation energy by 0.009 eV per atom, to −2.132."]}, "run_times": {"this_calculation": ["r²SCAN single point, 3 runs (12 atoms): from 5 s (48 k-points) to 16 s (72 k-points, spin-polarised) on 4 vCPUs (Intel Xeon), summing to 34 s.", "r²SCAN relaxation (12 atoms, 72 k-points, 8 steps): 29 s on 4 vCPUs (Intel Xeon).", "r²SCAN single point with band energies (12 atoms, 72 k-points, bands at 139 k-points): 5 s on 16 vCPUs (Intel Xeon).", "r²SCAN single point with band energies, 2 runs (12 atoms, 72 k-points): 7 s (bands at 49 k-points) and 20 s (bands at 15 k-points) on 4 vCPUs (Intel Xeon).", "r²SCAN+SOC single point with band energies (12 atoms, 48 k-points, bands at 14 k-points): 13 s on 16 vCPUs (Intel Xeon).", "Together these used 11 vCPU-minutes."]}}